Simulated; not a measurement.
{"formula": "TiFeNiIr", "space_group": "Pmmm", "property": "magnetic moments under pressure", "method": {"name": "r²SCAN, from cells of slightly less and more volume with the shape and atoms relaxed, at 0 K", "program": "dft", "known_error": "In our tests of r²SCAN on three strongly magnetic metals, the net moment's fall with pressure was within 12% of the measured one in two of them, but three times too small in YFe₂, and in 29 crystals whose d ln m/d ln V was 1 or more, another meta-GGA found no magnetic order in half, and typically differed by a factor of two in the rest."}, "notes": ["The values leave out spin–orbit coupling.", "The remaining notes are on the crystal's structure and ground state.", "r²SCAN puts the magnetic metals Cr, Fe and Co too low in energy beside many of their compounds, so one that has been made can seem unstable, most of all where that element is among its competing phases.", "r²SCAN can give a metal moments that are too large, or that the real one lacks, and can choose the wrong order."], "values": {"log_moment_slope_with_log_volume": 1.28, "hydrostatic_bulk_modulus_GPa": 210}, "structure": {"cell": {"a": 3.624, "b": 3.73, "c": 3.829}, "sites": [["Ti", "1a", 0, 0, 0], ["Fe", "1g", 0, 0.5, 0.5], ["Ni", "1d", 0.5, 0, 0.5], ["Ir", "1f", 0.5, 0.5, 0]], "relaxed_in": "r²SCAN", "starting_structure": "a calculated one from the Alexandria database"}, "ground_state": {"method": "r²SCAN", "program": "dft", "energy_above_hull_meV_per_atom": 55, "magnetic_order": "ferromagnetic"}, "notes_on_the_results": {"notes": ["With 2% less and more volume (steps of 0.02 in ln V), and the shape and atoms relaxed, in the same magnetic order, the pressure changes by +4.41 and −4.00 GPa, which is a bulk modulus of 210 GPa. Each 1% of volume changes a by 0.23%, b by 0.32% and c by 0.45%.", "The integral of the spin density's size, which is 1.06 μB per atom, changes by −2.50% when squeezed and by +2.64% when stretched, so d ln m/d ln V is 1.28. The net moment changes by −0.038 and +0.038 μB per formula unit."]}, "run_times": {"this_property": ["r²SCAN relaxation in a fixed cell, 6 runs (4 atoms, 4,056 k-points, spin-polarised, 1 step): 13 to 27 s each on 16 vCPUs (AMD EPYC), summing to 1.9 min."]}}